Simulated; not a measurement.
{"material": "amorphous AlN", "defect": "Zn in place of Al", "method": "These results are calculated by density functional theory, in the hybrid HSE06 unless a key names another functional. The film is modelled by 6 periodic cells, with no surface, which were chosen from 12 for a low energy and a wide gap. First the learned potential PET-MAD-S 1.6 quenched them from the melt at about 100 K/ps, with springs to keep hot anions from pairing. r²SCAN then aged each by keeping whichever of over 100 local disturbances lowered it, and r²SCAN+rVV10 relaxed it to zero stress. Plain r²SCAN then relaxed its atoms once more. Each site is a random Al atom of a cell. The film only relaxes about the defect, and isn't melted or annealed with it, so an impurity that was there during growth may be bonded otherwise. Our plane-wave PAW DFT code relaxed each charge at fixed volume and spin, first in r²SCAN (500 eV) from distorted starts and from the neighbouring charges' structures, and then in HSE06 (450 eV) from the best of those, at the k-point (¼, ¼, ¼), with Γ too for the band edges. Spin–orbit coupling and zero-point motion are left out. Charged cells have Kumagai and Oba's correction, and vertical levels that of Gake et al., both in our own code, with the film's dielectric constants from perturbation theory in r²SCAN, at Γ in one to three of its cells.", "known_error": "In our tests, mostly on vacancies, H and main-group guests in oxides and nitrides, a site's thermodynamic level in HSE06 moved by 0.05 eV in VASP at the same structures (root mean square), by 0.2 in a cell four times as large, and by 0.2 with 60% more starts, which moved a mean of six sites by 0.1. Most hardly moved, and a few by 1 eV or more. Those starts moved HSE06's vertical levels by 0.4 eV, and formation energies in both HSE06 and r²SCAN by 0.2, apart from two sites in Si₃N₄. Where we compared them, HSE06's gaps of such cells lay from about 1.5 eV under measured ones (SiO₂ and AlN) to about 1 over (Nb₂O₅), so whether a level near an edge is in a real film's gap isn't settled.", "check_against_measurements": "We found no measured level of an identified defect in an amorphous nitride. In HSE06, eleven vertical levels in amorphous oxides were 0.9 eV from measured absorption, photoemission and detrapping energies (root mean square), which misses our bar of 0.6, though an absorption also has the attraction that these leave out. The error in a change was 1.2 eV, against 2.1 for predicting none. HSE06's thermodynamic levels in two silicate glasses failed against redox potentials in melts: under 80% of pairs were in order, and changes were worse than predicting none. A melt compensates each charge and these cells don't, and the errors follow the defect's charge, by about 1 eV for each unit.", "definitions": "A level is the Fermi level at which two relaxed charges are equal in energy, whatever barrier lies between them. A vertical level keeps the atoms of its first charge, and has no attraction between electron and hole. Each method's edges are its own highest filled and lowest empty levels of the same cell with nothing added. They can be tail states, and they and the film's own traps can lie on the miscoordinated atoms that a fast quench leaves. U is the level at which a charge gains an electron less that at which it loses one. It is given only at sites where every carrier is on or beside the defect, and the spin on the Zn changes in both steps with no bond between anions made or broken, so its mean needn't be the difference of the mean levels. A carrier counts as spread if under about half of it lies in a sphere of 15 atoms' volume. So small a cell can't hold a shallow, hydrogen-like state. A state with no unpaired electron is spin-restricted. Each method has its own state of each charge, which is the lowest that it found, except that one with a spread carrier has to be 0.7 eV lower to count, and one with a carrier trapped elsewhere 0.5 eV. Charges that weren't tried can be lower, as the film itself can trap further carriers. A bond is any contact within 0.45 Å of the covalent radii's sum that no third atom bridges at over 80°. Formation energies have the Fermi level at the method's own valence edge, and exchange atoms with hcp Zn and fcc Al. They leave out what the glass itself gained, where undoing the defect shows a gain. If the Zn held all the change, its formal valence would be the charge plus 3.", "charges_tried": ["0", "−1"], "sites": 6, "levels": [{"charges": "0/−1", "above_valence_edge_in_hse06_ev": {"mean": 0.73, "standard_deviation": 0.18, "sites": 6}, "below_conduction_edge_in_hse06_ev": {"mean": 2.79, "standard_deviation": 0.23, "sites": 6}, "above_valence_edge_by_site_in_hse06_ev": [0.88, 0.65, 0.84, 0.56, 0.95, 0.49], "above_valence_edge_where_all_carriers_are_on_or_beside_the_defect_in_hse06_ev": {"mean": 0.7, "standard_deviation": 0.23, "sites": 3}, "above_valence_edge_in_r2scan_ev": {"mean": 0.27, "standard_deviation": 0.16, "sites": 6}, "notes_on_hse06": ["At 3 of the 6 sites a carrier lies mainly on the film's atoms beyond the defect's first neighbours at charge 0, in a trap that the film has anyway or that the defect made.", "At 3 of the 6 sites the spin changes on the atoms beside the Zn, and hardly on the Zn itself."]}], "vertical_levels": [{"from_charge": "0", "to_charge": "−1", "above_valence_edge_in_hse06_ev": {"mean": 1.64, "standard_deviation": 0.3, "sites": 3}, "below_conduction_edge_in_hse06_ev": {"mean": 1.8, "standard_deviation": 0.35, "sites": 3}, "above_valence_edge_by_site_in_hse06_ev": [null, 1.46, null, null, 1.99, 1.48], "notes_on_hse06": ["At 3 of the 6 sites there is no value, as a carrier lay away from the defect, the orbital nearest the gap wasn't the defect's, the changed state wasn't found on it, or a calculation failed. The mean leaves such sites out."]}], "states_in_hse06": [{"charge": "0", "sites_by_where_its_carriers_lie": {"some trapped elsewhere in the film": 3, "on or beside the defect": 3}, "sites_where_it_is_the_lowest_of_the_charges_tried_somewhere_in_the_gap": 6, "sites_by_unpaired_electrons": {"1": 6}, "sites_by_element_with_most_spin": {"N": 6}, "the_guests_spin_and_bonds_are_of": "the 3 of these sites with no carrier elsewhere", "spin_on_the_added_Zn_where_the_state_has_unpaired_electrons": {"mean": 0.02, "standard_deviation": 0.01, "sites": 3}, "bonds_of_the_added_Zn": {"N": {"mean_number": 3.7, "mean_length_angstrom": 2.04}}, "formation_energy_in_r2scan_ev": {"mean": 3.77, "standard_deviation": 0.57, "sites": 6}}, {"charge": "−1", "sites_where_it_is_the_lowest_of_the_charges_tried_somewhere_in_the_gap": 6, "sites_by_unpaired_electrons": {"0": 6}, "bonds_of_the_added_Zn": {"N": {"mean_number": 3.8, "mean_length_angstrom": 2.05}}, "formation_energy_in_r2scan_ev": {"mean": 4.04, "standard_deviation": 0.65, "sites": 6}}], "film": {"cells": 6, "atoms_in_a_cell": {"Al": 54, "N": 54}, "atoms_of_all_its_cells_by_number_of_bonds_in_r2scan": {"Al": {"3": 6, "4": 301, "5": 17}, "N": {"3": 14, "4": 291, "5": 19}}, "density_in_r2scan_rvv10_g_per_cm3": 3.12, "static_dielectric_constant_in_r2scan": 9.81, "electronic_dielectric_constant_in_r2scan": 4.37, "gap_in_hse06_ev": 3.52, "gap_in_r2scan_ev": 2.77, "cells_found_to_trap_one_hole_stably_with_nothing_added_in_hse06": "6 of 6", "level_of_that_hole_above_valence_edge_in_hse06_ev": {"mean": 0.6, "standard_deviation": 0.09, "sites": 6}, "cells_found_to_trap_one_electron_stably_with_nothing_added_in_hse06": "5 of 6", "level_of_that_electron_above_valence_edge_in_hse06_ev": {"mean": 3.32, "standard_deviation": 0.23, "sites": 6}}, "run_times": ["a batch of r²SCAN relaxations in our DFT code, 45 runs (108 atoms): 9 to 460 s each on 16 vCPUs (AMD EPYC, Intel Xeon).", "a batch of r²SCAN single points in our DFT code, 6 runs (108 atoms): 7 to 10 s each on 16 vCPUs (AMD EPYC).", "a batch of HSE06 relaxations in our DFT code, 24 runs (108 atoms): 36 to 814 s each on 16 vCPUs (AMD EPYC).", "a batch of HSE06 single points in our DFT code, 9 runs (108 atoms): 16 to 55 s each on 16 vCPUs (AMD EPYC)."]}